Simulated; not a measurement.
{"film": "amorphous In–Ga–Zn oxide (In:Ga:Zn = 3:2:1)", "defect": "one added H", "method": "Plane-wave PAW DFT in VASP 6.6.1, with the potentials In_d, Ga_d_GW, Zn, O and H, at 450 eV, in a periodic amorphous cell of about 72 metal atoms, made self-consistent at the one k-point (¼, ¼, ¼). Each run begins with a rough one in PBEsol, which in a charged cell gives a BRMIX warning, as it starts from neutral atoms. Every run is a single point at a structure that r²SCAN relaxed in our DFT code, in a cell that a learned potential had quenched. A defect's structure is a minimum from a search about one site. It needn't be the lowest there, nor its charge the stable one. The cell has one defect for about 100 O, and a uniform background cancels any charge. Its O are matched to the perfect film's by the least movement, which also names any vacant site, and a distance from the defect is from the nearest of that site and its H. The O K edge is the absorption of X-rays by one O's 1s electron, in the dipole approximation, as the mean of three polarisations. The cell is made self-consistent, without spin, with a whole 1s electron or half of one taken from that O and from the cell, in the meta-GGA r²SCAN or LAK. With that density held, the empty levels are found at four special k-points. A line's energy is its level, plus the cost in total energy of the whole hole in the same functional, plus one constant for each method, which puts crystalline ZnO's highest peak at 537.6 eV, the median of seven published spectra, which span 1.1 eV. Lines are Gaussians, 1 eV wide at half height, and there are no vibrations or excitations of a second electron. Everything is for 528 to 548 eV. The edge is where the cross-section first reaches 0.25 Mb, the mean energy is weighted by it, and a peak is a maximum that stands out by 3% of the highest. An initial-state shift is the depth of r²SCAN's 1s level with no hole, less the mean in the perfect cell. For that, the levels of the half of the atoms that lie furthest from the defect are aligned with the perfect cell's. The O is the hydroxyl's, or at a vacancy the one within 4 Å whose level the vacancy changes most, up or down. It's compared with the O at the same site of the perfect film. A film's spectrum would be the mean over all its O. The initial-state shifts aren't corrected for the charged defect's periodic images or background. In, Ga and Zn count as bonded to O within 2.65, 2.35 and 2.5 Å, and to H within 2.45, 2.2 and 2.25, and H to O within 1.3.", "film's_making": "The film is modelled by 8 cubic, periodic and stoichiometric cells of 174 atoms, with no surface and no hydrogen of their own. A learned potential cooled each from a melt, at 10 K/ps from 1,900 to 700 K, at no pressure. r²SCAN relaxed the cells to zero pressure, though a cube keeps a shear stress of about 1 GPa, and aged them: it put a vacancy (neutral, and +2) or a proton at each O, or a hydride beside each metal atom, relaxed, undid that and relaxed again, and kept any form that was over 0.04 eV lower with no O–O or metal–metal bond. A wider search can still find lower ones. A sputtered or ALD film isn't made so, and its structure may differ.", "known_errors": "At three sites in r²SCAN with a whole hole, a 3×3×3 mesh in place of the four k-points changed the cross-section by 1% on average, and moved the edge and peaks by at most 0.1 eV, though a faint peak can come or go. No larger cell was tried, and no second code has repeated a spectrum.", "lab_check": "Six measured peaks of crystalline β-Ga₂O₃, In₂O₃ and Mg(OH)₂ were compared with our nearest ones. On the scale that we had fixed beforehand, from the highest peaks of ZnO and MgO, r²SCAN's with a whole hole were 1.0 eV off on average, or 30% of the peaks' spacing, which misses our bar of 15%. That matched different peaks of MgO, so after seeing the spectra we set the scale here on ZnO alone. On it the miss is 0.5 eV (15%) with a whole hole in either functional, which is no fresh test. Half a hole does as well on the oxides, but gives no separate first peak in the hydroxide. The heights weren't checked, and we found no measured spectrum of a film like these or of a defect.", "series": "O K edges: added H atoms in amorphous In–Ga–Zn oxide (In:Ga:Zn = 3:2:1)", "cell": {"name": "cell 2, site 82", "atoms_with_no_defect": "In36 Ga24 Zn12 O102", "side_Å": 13.08, "film's_density_g/cm³": 6.15}, "charge": "+1", "hydrogen_is": "a hydroxyl", "atoms_within_4_Å_of_the_defect_or_described_below,_by_their_numbers_in_this_cell,_xyz_in_Å": "H 174: 0.00 0.00 0.00; O 72: 0.25 0.68 -0.65; O 143: -1.74 -1.64 0.22; Ga 45: 0.09 2.40 0.00; Zn 67: -0.80 -0.05 -2.42; Ga 38: -3.04 -0.46 -0.29; In 6: 2.86 -0.45 -1.25; O 146: -2.88 0.87 1.04; O 108: 1.44 -0.53 -2.81; O 103: 2.27 -2.27 -0.39; O 140: -2.64 0.32 -1.88; O 158: 3.21 -0.05 0.70; O 82: -0.76 -2.06 -2.54; O 130: -0.18 2.88 1.74; O 160: -1.50 3.05 -0.70; Zn 65: -1.65 -2.73 1.83; O 141: 1.70 3.32 -0.08; In 1: -1.58 -3.30 -1.03; O 89: -0.61 -1.97 3.23; Ga 54: -3.06 2.52 0.19", "O": "atom 72", "is": "a hydroxyl's O", "neighbours_(and_how_many_O_each_metal_has)": "Ga at 1.85 Å (4 O), Zn at 2.18 Å (5 O); H at 0.972 Å", "from_the_defect_Å": 0.97, "in_the_perfect_film": "Ga at 1.81 Å (4 O), Zn at 2.05 Å (5 O), In at 2.38 Å (6 O)", "moved_from_there_Å": 0.71, "initial-state_shift_in_r²SCAN_eV": 0.94, "of_which_the_change_from_the_perfect_film_eV": 1.34, "absorption_in_the_perfect_film": {"cross-section_in_Mb_at_every_0.5_eV_from_528_eV": {"r²SCAN, whole hole": "0.00 0.00 0.00 0.00 0.01 0.03 0.10 0.21 0.39 0.61 0.79 0.95 1.07 1.08 1.12 0.92 0.73 0.68 0.65 0.63 0.57 0.49 0.49 0.50 0.48 0.41 0.33 0.30 0.29 0.30 0.31 0.35 0.40 0.41 0.39 0.40 0.42 0.39 0.36 0.37 0.40", "r²SCAN, half a hole": "0.00 0.00 0.00 0.01 0.02 0.05 0.10 0.18 0.32 0.51 0.70 0.94 1.06 1.12 1.17 1.11 1.05 0.96 0.91 0.87 0.74 0.62 0.63 0.69 0.65 0.50 0.40 0.37 0.36 0.36 0.37 0.43 0.46 0.45 0.47 0.48 0.45 0.41 0.41 0.43 0.43", "LAK, whole hole": "0.00 0.00 0.00 0.00 0.01 0.05 0.13 0.26 0.44 0.63 0.77 0.95 1.11 1.13 1.07 0.85 0.68 0.63 0.62 0.58 0.50 0.45 0.46 0.48 0.46 0.39 0.32 0.29 0.29 0.30 0.32 0.34 0.39 0.40 0.40 0.41 0.41 0.37 0.34 0.35 0.38"}, "peaks_in_eV_(and_Mb)": {"r²SCAN, whole hole": "534.9 (1.12), 545.9 (0.42)", "r²SCAN, half a hole": "534.9 (1.18), 539.6 (0.69), 545.4 (0.48)", "LAK, whole hole": "534.5 (1.13), 545.7 (0.41)"}, "edge_eV": {"r²SCAN, whole hole": 531.62, "r²SCAN, half a hole": 531.79, "LAK, whole hole": 531.46}, "mean_energy_eV": {"r²SCAN, whole hole": 538.24, "r²SCAN, half a hole": 538.46, "LAK, whole hole": 538.15}}, "absorption_with_the_defect": {"cross-section_in_Mb_at_every_0.5_eV_from_528_eV": {"r²SCAN, whole hole": "0.00 0.00 0.00 0.00 0.00 0.00 0.00 0.00 0.00 0.03 0.09 0.22 0.35 0.52 0.80 1.20 1.56 1.73 1.53 1.17 0.85 0.80 0.83 0.78 0.71 0.62 0.50 0.40 0.34 0.34 0.33 0.32 0.31 0.29 0.28 0.26 0.28 0.32 0.36 0.40 0.41", "r²SCAN, half a hole": "0.00 0.00 0.00 0.00 0.00 0.00 0.00 0.00 0.01 0.03 0.06 0.11 0.21 0.35 0.47 0.60 0.77 1.07 1.26 1.37 1.42 1.35 1.24 1.19 1.12 0.95 0.77 0.63 0.57 0.52 0.46 0.41 0.39 0.37 0.33 0.32 0.33 0.37 0.40 0.42 0.44", "LAK, whole hole": "0.00 0.00 0.00 0.00 0.00 0.00 0.00 0.00 0.01 0.04 0.13 0.27 0.39 0.59 0.93 1.32 1.53 1.52 1.30 1.05 0.85 0.84 0.85 0.76 0.66 0.57 0.47 0.39 0.34 0.33 0.33 0.32 0.30 0.29 0.28 0.25 0.26 0.31 0.36 0.40 0.41"}, "peaks_in_eV_(and_Mb)": {"r²SCAN, whole hole": "536.5 (1.73)", "r²SCAN, half a hole": "537.9 (1.42)", "LAK, whole hole": "536.2 (1.56)"}, "edge_eV": {"r²SCAN, whole hole": 533.62, "r²SCAN, half a hole": 534.17, "LAK, whole hole": 533.43}, "mean_energy_eV": {"r²SCAN, whole hole": 538.98, "r²SCAN, half a hole": 539.8, "LAK, whole hole": 538.9}}, "change_from_the_perfect_film_eV": {"edge": {"r²SCAN, whole hole": 2.0, "r²SCAN, half a hole": 2.38, "LAK, whole hole": 1.98}, "mean energy": {"r²SCAN, whole hole": 0.73, "r²SCAN, half a hole": 1.34, "LAK, whole hole": 0.75}}, "run_times": ["r²SCAN ground state, with core levels and field gradients, in VASP, 2 runs (174 to 175 atoms): 652 to 671 s each on 16 vCPUs (AMD EPYC, Intel Xeon).", "r²SCAN single point with a core hole, and its absorption at that density, in VASP, 2 runs (174 to 175 atoms): 1,952 to 2,839 s each on 16 vCPUs (AMD EPYC, Intel Xeon).", "r²SCAN single point with half a core hole, and its absorption at that density, in VASP, 2 runs (174 to 175 atoms): 1,451 to 3,197 s each on 16 vCPUs (AMD EPYC, Intel Xeon).", "LAK single point with a core hole, and its absorption at that density, in VASP, 2 runs (174 to 175 atoms): 2,748 to 2,888 s each on 16 vCPUs (AMD EPYC, Intel Xeon).", "LAK ground state, with core levels and field gradients, in VASP, 2 runs (174 to 175 atoms): 831 to 855 s each on 16 vCPUs (AMD EPYC)."]}